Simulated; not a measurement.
{"formula": "Ta3N5", "space_group": "Cmcm", "property": "a dopant's or impurity's charge states, levels and formation energy", "of": {"defect": "interstitial Ru"}, "series": ["Guests between the atoms in Ta3N5 (Cmcm)", "Ru between the atoms in different crystals"], "results": {"r²SCAN": {"method": {"name": "r²SCAN supercell at one k-point, searched from several starting structures in PBEsol, with more supplied afterwards, corrected for its size, and set against HSE06's band edges, with the energies of the states that are stable or nearly so from a larger supercell of 160 atoms", "program": "VASP 6.6.1 for the supercells and the alignment of the band edges, and our DFT code for the host's permittivities, gap in HSE06 and competing phases, with our own scripts for the search, the relaxations and the size correction", "known_error": "As it's run here, against 10 measured levels of interstitials (all in Si or Ge), this method was 0.08 eV off on average, or 7% of the gap (18% at worst), where guessing mid-gap is 27% off. Any that it didn't find in the gap (2) count as at its edge. That passed our mark. As it's run here, against 33 measured levels of 4d and 5d metals on a site (21 in Si or Ge), this method was 0.18 eV off on average, or 14% of the gap (35% at worst), and mostly too high, where guessing mid-gap is 26% off. Any that it didn't find in the gap (5) count as at its edge. That passed our mark. The tests of the method as it's run here weren't blind: the calculation, and our rules for which values count, were refined after results on those cases had been seen, though nothing was fitted to them. Formation energies were checked only for 8 interstitial 3d metals in Si, and were 0.43 eV (16%) from measured ones on average, and mostly too low.", "formation_energies": "They are VASP's, all lowered by 0.11 eV, which is our DFT code's difference from it on single points at a charge of +2, each with its own elements. That is because VASP's PAW files here are lighter. At a charge of +7 the shifted energy still lies about 0.13 eV above our DFT code's."}, "values": {"host_band_gap_in_HSE06_eV": 2.27, "stable_charges": [7, 6, 4, 2, 1, 0], "further_charges_may_be_stable": true, "transition_levels": [{"charges": "+7/+6", "above_valence_band_eV": 0.09, "below_conduction_band_eV": 2.18}, {"charges": "+6/+4", "above_valence_band_eV": 0.41, "below_conduction_band_eV": 1.86}, {"charges": "+4/+2", "above_valence_band_eV": 0.65, "below_conduction_band_eV": 1.62}, {"charges": "+2/+1", "above_valence_band_eV": 1.27, "below_conduction_band_eV": 1.0}, {"charges": "+1/0", "above_valence_band_eV": 1.86, "below_conduction_band_eV": 0.41}], "formation_energy_with_fermi_level_at_valence_band_top_eV": {"+7": -3.49, "+6": -3.39, "+5": -2.84, "+4": -2.56, "+3": -1.87, "+2": -1.26, "+1": 0.01, "0": 1.86, "-1": 4.34, "-2": 6.8}, "formation_energy_with_fermi_level_in_mid_gap_eV": 1.01, "growth_for_these_energies": {"favours_the_defect": "most", "chemical_potentials_from_elements_at_0_K_eV": {"Ru": 0.0}, "in_equilibrium_with": ["elemental Ru"]}, "unpaired_electrons": {"+7": 1, "+6": 0, "+4": 0, "+2": 0, "+1": 1, "0": 0}, "capture_of_a_carrier": {"charge_before": 1, "captures": "hole", "zero_phonon_line_eV": 1.27, "relaxation_energy_eV": 0.75, "mean_phonon_energy_meV": null, "huang_rhys_factor": null, "classical_barrier_to_nonradiative_capture_eV": null, "emission_peak_if_radiative_eV": 0.52, "emission_width_at_300_K_eV": null}}, "bader_charges": {"method": "Bader's partition of r²SCAN's density in our DFT code, on VASP's structures and spins, in units of e. They are usually much smaller than formal charges.", "by_the_cell's_charge": {"+7": {"guest": 1.82, "nearest_neighbours": [{"element": "N", "count": 5, "mean_charge": -1.31, "in_the_perfect_crystal": -1.62}]}, "+6": {"guest": 1.7, "nearest_neighbours": [{"element": "N", "count": 3, "mean_charge": -1.25, "in_the_perfect_crystal": -1.59}]}, "+4": {"guest": 1.26, "nearest_neighbours": [{"element": "N", "count": 6, "mean_charge": -1.49, "in_the_perfect_crystal": -1.59}]}, "+2": {"guest": 0.87, "nearest_neighbours": [{"element": "N", "count": 5, "mean_charge": -1.55, "in_the_perfect_crystal": -1.62}]}, "+1": {"guest": 0.58, "nearest_neighbours": [{"element": "N", "count": 5, "mean_charge": -1.57, "in_the_perfect_crystal": -1.62}]}, "0": {"guest": 0.33, "nearest_neighbours": [{"element": "N", "count": 4, "mean_charge": -1.56, "in_the_perfect_crystal": -1.61}]}}}, "second_code": {"method": "Our DFT code repeated the stable states in r²SCAN as single points on VASP's structures and spins, with its own PAW files and its own energies of the elements. It then searched each for a lower electronic state, with the spin free and the atoms held. The structures, the band edges, any change in a larger supercell and any hydrogen-like estimate are taken from the first calculation, so those aren't checked.", "levels_above_valence_band": {"(+7/+6)": {"VASP_eV": 0.09, "dft_eV": 0.13, "difference_as_percent_of_the_gap": 1.5}, "(+6/+4)": {"VASP_eV": 0.41, "dft_eV": 0.47, "difference_as_percent_of_the_gap": 2.5}, "(+4/+2)": {"VASP_eV": 0.65, "dft_eV": 0.64, "difference_as_percent_of_the_gap": -0.4}, "(+2/+1)": {"VASP_eV": 1.27, "dft_eV": 1.28, "difference_as_percent_of_the_gap": 0.7}, "(+1/0)": {"VASP_eV": 1.86, "dft_eV": 1.88, "difference_as_percent_of_the_gap": 1.0}}, "formation_energy_from_the_elements_in_mid_gap": {"VASP_eV": 1.12, "dft_eV": 1.01, "difference_as_percent": -10.2}, "search_by_charge": {"+7": "It found no state more than 0.05 eV lower.", "+6": "It found no state more than 0.05 eV lower.", "+4": "It found no state more than 0.05 eV lower.", "+2": "It found no state more than 0.05 eV lower.", "+1": "It found no state more than 0.05 eV lower.", "0": "It found no state more than 0.05 eV lower."}}, "g0w0": {"method": "Our DFT code ran G₀W₀ from r²SCAN, without spin–orbit coupling, on the host's own cell, with a k-mesh of 4×4×2, and on the defect's closed shells, with the supercell's 80 sites and one k-point. A closed shell's quasiparticle gives the level with the atoms held, and our own code corrects that for the cell's size, taking its charge as a point. VASP's energy of the relaxation that follows is added where an electron leaves, and subtracted where one arrives. A level that takes several electrons at once is the mean of its steps. These levels weren't converged in the cell's size or checked against measurements, and a d or f level can depend strongly on the functional from which G₀W₀ starts.", "host's_gap_eV": 2.08, "levels": {"(+7/+6)": {"r²SCAN's_level_as_percent_of_HSE06's_gap": 4, "as_percent_of_its_gap": -8, "steps": [{"from_charge": 6, "to_charge": 7, "G₀W₀'s_level_with_the_atoms_held_eV": -0.53, "change_in_a_larger_supercell_eV": 0.02}]}, "(+6/+4)": {"r²SCAN's_level_as_percent_of_HSE06's_gap": 18, "G₀W₀'s_level_above_its_valence_band_eV": 0.23, "as_percent_of_its_gap": 11, "steps": [{"from_charge": 6, "to_charge": 5, "G₀W₀'s_level_with_the_atoms_held_eV": 0.91, "r²SCAN's_relaxation_energy_eV": 0.33, "doubt": "The guest has a host atom's site at a charge of +6 but not at +5, so this relaxation energy includes that rearrangement."}, {"from_charge": 4, "to_charge": 5, "G₀W₀'s_level_with_the_atoms_held_eV": -0.23, "r²SCAN's_relaxation_energy_eV": 0.27}]}, "(+4/+2)": {"r²SCAN's_level_as_percent_of_HSE06's_gap": 29, "G₀W₀'s_level_above_its_valence_band_eV": 0.49, "as_percent_of_its_gap": 23, "steps": [{"from_charge": 4, "to_charge": 3, "G₀W₀'s_level_with_the_atoms_held_eV": 0.88, "change_in_a_larger_supercell_eV": 0.04}, {"from_charge": 2, "to_charge": 3, "G₀W₀'s_level_with_the_atoms_held_eV": 0.01, "r²SCAN's_relaxation_energy_eV": 0.42, "change_in_a_larger_supercell_eV": -0.02}]}, "(+2/+1)": {"r²SCAN's_level_as_percent_of_HSE06's_gap": 56, "G₀W₀'s_level_above_its_valence_band_eV": 1.17, "as_percent_of_its_gap": 56, "steps": [{"from_charge": 2, "to_charge": 1, "G₀W₀'s_level_with_the_atoms_held_eV": 2.06, "r²SCAN's_relaxation_energy_eV": 0.79, "change_in_a_larger_supercell_eV": -0.1}]}, "(+1/0)": {"r²SCAN's_level_as_percent_of_HSE06's_gap": 82, "G₀W₀'s_level_above_its_valence_band_eV": 1.7, "as_percent_of_its_gap": 82, "steps": [{"from_charge": 0, "to_charge": 1, "G₀W₀'s_level_with_the_atoms_held_eV": 0.87, "r²SCAN's_relaxation_energy_eV": 0.73, "change_in_a_larger_supercell_eV": 0.1}]}}}}, "HSE06": {"method": {"name": "HSE06 supercell at one k-point, with the atoms relaxed from where r²SCAN left them after a search in PBEsol, and from the structures that were supplied afterwards, and corrected for its size, with r²SCAN's changes of energy in a larger supercell of 160 atoms", "program": "Our DFT code, after the semilocal runs in VASP 6.6.1, with our own scripts for the search, the relaxations and the size correction", "known_error": "As it's run here, against 9 measured levels of interstitials (all in Si or Ge), this method was 0.13 eV off on average, or 12% of the gap (28% at worst), where guessing mid-gap is 26% off. Any that it didn't find in the gap (2) count as at its edge. That missed our pass mark, since it lacked over a fifth of the levels. It gave no value for 1 more. As it's run here, against 33 measured levels of 4d and 5d metals on a site (21 in Si or Ge), this method was 0.12 eV off on average, or 10% of the gap (32% at worst), and mostly too high, where guessing mid-gap is 26% off. Any that it didn't find in the gap (6) count as at its edge. That passed our mark. The tests of the method as it's run here weren't blind: the calculation, and our rules for which values count, were refined after results on those cases had been seen, though nothing was fitted to them."}, "values": {"host_band_gap_eV": 2.27, "stable_charges": [6, 4, 2, 1, 0], "further_charges_may_be_stable": true, "transition_levels": [{"charges": "+6/+4", "above_valence_band_eV": 0.42, "below_conduction_band_eV": 1.85}, {"charges": "+4/+2", "above_valence_band_eV": 0.51, "below_conduction_band_eV": 1.76}, {"charges": "+2/+1", "above_valence_band_eV": 1.3, "below_conduction_band_eV": 0.97}, {"charges": "+1/0", "above_valence_band_eV": 2.02, "below_conduction_band_eV": 0.25}], "capture_of_a_carrier": {"charge_before": 1, "captures": "hole", "zero_phonon_line_eV": 1.3, "relaxation_energy_eV": 0.95, "mean_phonon_energy_meV": null, "huang_rhys_factor": null, "classical_barrier_to_nonradiative_capture_eV": null, "emission_peak_if_radiative_eV": null, "emission_width_at_300_K_eV": null}}}, "DD-RSH-CAM": {"method": {"name": "DD-RSH-CAM supercell at one k-point, with the atoms relaxed from where r²SCAN left them after a search in PBEsol, and from the structures that were supplied afterwards, and corrected for its size, with r²SCAN's changes of energy in a larger supercell of 160 atoms", "program": "Our DFT code, after the semilocal runs in VASP 6.6.1, with our own scripts for the search, the relaxations and the size correction", "known_error": "As it's run here, against 9 measured levels of interstitials (all in Si or Ge), this method was 0.23 eV off on average, or 20% of the gap (54% at worst), and mostly too high, where guessing mid-gap is 26% off. Any that it didn't find in the gap (2) count as at its edge. That missed our pass mark, since it lacked over a fifth of the levels. It gave no value for 1 more. As it's run here, against 31 measured levels of 4d and 5d metals on a site (21 in Si or Ge), this method was 0.17 eV off on average, or 13% of the gap (32% at worst), and mostly too high, where guessing mid-gap is 25% off. Any that it didn't find in the gap (6) count as at its edge. That passed our mark. It gave no value for 2 more. The tests of the method as it's run here weren't blind: the calculation, and our rules for which values count, were refined after results on those cases had been seen, though nothing was fitted to them."}, "values": {"host_band_gap_eV": 2.31, "stable_charges": [6, 4, 2, 1, 0], "further_charges_may_be_stable": true, "transition_levels": [{"charges": "+6/+4", "above_valence_band_eV": 0.4, "below_conduction_band_eV": 1.91}, {"charges": "+4/+2", "above_valence_band_eV": 0.52, "below_conduction_band_eV": 1.79}, {"charges": "+2/+1", "above_valence_band_eV": 1.3, "below_conduction_band_eV": 1.01}, {"charges": "+1/0", "above_valence_band_eV": 2.14}], "capture_of_a_carrier": {"charge_before": 1, "captures": "hole", "zero_phonon_line_eV": 1.3, "relaxation_energy_eV": 0.94, "mean_phonon_energy_meV": null, "huang_rhys_factor": null, "classical_barrier_to_nonradiative_capture_eV": null, "emission_peak_if_radiative_eV": null, "emission_width_at_300_K_eV": null}}}}, "formation_energy_from_the_elements_in_mid_gap": {"about": "The guest comes from its element at 0 K, and any atom that it replaces returns to its own, so no compound limits their chemical potentials. The Fermi level is in the middle of HSE06's gap, and each method has its own lowest charge there. The elements have r²SCAN's structures and magnetic orders in each method, but for weak moments and moves worth under 0.05 eV, and any change that r²SCAN found in a larger supercell is added in each. Unless it's noted otherwise, the r²SCAN and rev-vdW-DF2 values are VASP's, shifted by our DFT code's difference from it on single points in r²SCAN. The HSE06 value comes from the same code and supercells as its levels, with no dispersion forces. The rev-vdW-DF2 value comes from single points in VASP on r²SCAN's structures and spins, at each charge within 0.5 eV of the lowest in r²SCAN. HSE06's and rev-vdW-DF2's formation energies haven't been checked against measurements. HSE06's value rests on elemental Ru, and a hybrid is poorly suited to a metal with partly filled d bands.", "r²SCAN": {"program": "VASP, shifted towards our DFT code", "charge": 2, "energy_eV": 1.01}, "HSE06": {"program": "our DFT code", "charge": 2, "energy_eV": 0.44, "by_charge_with_fermi_level_at_valence_band_top_eV": {"+6": -3.69, "+4": -2.85, "+2": -1.83, "+1": -0.52, "0": 1.5}}, "rev-vdW-DF2": {"program": "VASP, shifted towards our DFT code", "charge": 2, "energy_eV": 1.12}, "agreement": {"on_the_sign": "they agree", "spread_eV": 0.68, "spread_as_percent_of_the_mean_size": 79}}, "explaining_quantities": {"about": "These are for the first supercell, and the charges that came out stable, except those whose energy is only an estimate. Each functional relaxes from the last one's structure, and stops once it's predicted to gain under 8 meV more (16 in r²SCAN, after its first step), so distances may be a few hundredths of an Å off its own minimum, or still the last one's. One k-point can split bonds that should be equal, by as much as 6% for a soft centre in a narrow gap, and so a splitting of that size doesn't show a real distortion. A guest's move off its site may be false too. Orbitals are Kohn–Sham ones at the supercell's one k-point, which misses the band edges, and count from that functional's own valence-band top with no correction for the cell's charge, so they aren't transition levels. The nearest atoms needn't all be bonded.", "host_band_edges_on_r²SCAN's_structure_with_the_mean_potentials_aligned": {"r²SCAN": {"valence_band_top_eV": 0.0, "conduction_band_bottom_eV": 1.58}, "HSE06": {"valence_band_top_eV": -0.42, "conduction_band_bottom_eV": 1.85}}, "host_static_permittivity_in_r²SCAN_principal_values": [33.6, 38.1, 57.0], "r²SCAN": {"moments_and_shares": "within VASP's atomic spheres", "by_charge": {"+7": {"nearest_atoms_Å": {"N": [1.74, 1.88, 1.98, 2.09, 2.1]}, "largest_move_of_a_host_atom_Å": 2.96, "the_cell's_moment_μB": 1, "moment_on_the_guest_μB": 0.58, "highest_filled_orbital": {"eV": -0.31, "percent_on_the_guest": 1}, "lowest_empty_orbital": {"eV": 0.2, "percent_on_the_guest": 50}}, "+6": {"nearest_atoms_Å": {"N": [1.72, 1.92, 2.05, 2.11, 2.11]}, "largest_move_of_a_host_atom_Å": 2.92, "the_cell's_moment_μB": 0, "highest_filled_orbital": {"eV": -0.06, "percent_on_the_guest": 44}, "lowest_empty_orbital": {"eV": 0.8, "percent_on_the_guest": 49}}, "+4": {"nearest_atoms_Å": {"N": [2.13, 2.14, 2.15, 2.15, 2.2, 2.21]}, "largest_move_of_a_host_atom_Å": 0.39, "the_cell's_moment_μB": 0, "highest_filled_orbital": {"eV": 0.02, "percent_on_the_guest": 42}, "lowest_empty_orbital": {"eV": 0.7, "percent_on_the_guest": 53}}, "+2": {"nearest_atoms_Å": {"N": [2.09, 2.09, 2.1, 2.2, 2.2], "Ta": [2.58, 2.58]}, "largest_move_of_a_host_atom_Å": 0.16, "the_cell's_moment_μB": 0, "highest_filled_orbital": {"eV": 0.16, "percent_on_the_guest": 66}, "lowest_empty_orbital": {"eV": 1.72, "percent_on_the_guest": 45}}, "+1": {"nearest_atoms_Å": {"N": [2.15, 2.16, 2.2, 2.29, 2.41]}, "largest_move_of_a_host_atom_Å": 0.36, "the_cell's_moment_μB": 1, "moment_on_the_guest_μB": 0.83, "highest_filled_orbital": {"eV": 0.49, "percent_on_the_guest": 64}, "lowest_empty_orbital": {"eV": 1.94, "percent_on_the_guest": 47}}, "0": {"nearest_atoms_Å": {"N": [2.15, 2.15, 2.16, 2.26]}, "largest_move_of_a_host_atom_Å": 0.32, "the_cell's_moment_μB": 0, "highest_filled_orbital": {"eV": 0.77, "percent_on_the_guest": 67}, "lowest_empty_orbital": {"eV": 2.07, "percent_on_the_guest": 4}}}}, "HSE06": {"moments_and_shares": "Hirshfeld's and Voronoi's, in our DFT code", "by_charge": {"+6": {"nearest_atoms_Å": {"N": [1.68, 1.89, 2.06, 2.09]}, "largest_move_of_a_host_atom_Å": 2.91, "the_cell's_moment_μB": 0, "highest_filled_orbital": {"eV": -0.23, "percent_on_the_guest": 20}, "lowest_empty_orbital": {"eV": 1.76, "percent_on_the_guest": 36}}, "+4": {"nearest_atoms_Å": {"N": [2.13, 2.14, 2.15, 2.15, 2.18, 2.19]}, "largest_move_of_a_host_atom_Å": 0.41, "the_cell's_moment_μB": 0, "highest_filled_orbital": {"eV": -0.1, "percent_on_the_guest": 25}, "lowest_empty_orbital": {"eV": 1.42, "percent_on_the_guest": 44}}, "+2": {"nearest_atoms_Å": {"N": [2.07, 2.09, 2.09, 2.19, 2.19], "Ta": [2.57, 2.57]}, "largest_move_of_a_host_atom_Å": 0.16, "the_cell's_moment_μB": 0, "highest_filled_orbital": {"eV": -0.1, "percent_on_the_guest": 49}, "lowest_empty_orbital": {"eV": 2.55, "percent_on_the_guest": 29}}, "+1": {"nearest_atoms_Å": {"N": [2.15, 2.15, 2.21, 2.29, 2.43]}, "the_cell's_moment_μB": 1, "moment_on_the_guest_μB": 0.84, "highest_filled_orbital": {"eV": 0.29, "percent_on_the_guest": 49}, "lowest_empty_orbital": {"eV": 2.78, "percent_on_the_guest": 8}}, "0": {"nearest_atoms_Å": {"N": [2.14, 2.15, 2.17, 2.27]}, "largest_move_of_a_host_atom_Å": 0.32, "the_cell's_moment_μB": 0, "highest_filled_orbital": {"eV": 0.76, "percent_on_the_guest": 58}, "lowest_empty_orbital": {"eV": 2.79, "percent_on_the_guest": 2}}}}, "DD-RSH-CAM": {"moments_and_shares": "Hirshfeld's and Voronoi's, in our DFT code", "by_charge": {"+6": {"nearest_atoms_Å": {"N": [1.67, 1.89, 2.06, 2.1]}, "largest_move_of_a_host_atom_Å": 2.9, "the_cell's_moment_μB": 0, "highest_filled_orbital": {"eV": -0.29, "percent_on_the_guest": 11}, "lowest_empty_orbital": {"eV": 1.86, "percent_on_the_guest": 35}}, "+4": {"nearest_atoms_Å": {"N": [2.13, 2.14, 2.15, 2.15, 2.18, 2.19]}, "largest_move_of_a_host_atom_Å": 0.41, "the_cell's_moment_μB": 0, "highest_filled_orbital": {"percent_on_the_guest": 20}, "lowest_empty_orbital": {"eV": 1.54, "percent_on_the_guest": 43}}, "+2": {"nearest_atoms_Å": {"N": [2.07, 2.09, 2.09, 2.19, 2.19], "Ta": [2.57, 2.57]}, "largest_move_of_a_host_atom_Å": 0.16, "the_cell's_moment_μB": 0, "highest_filled_orbital": {"eV": -0.2, "percent_on_the_guest": 43}, "lowest_empty_orbital": {"eV": 2.65, "percent_on_the_guest": 25}}, "+1": {"nearest_atoms_Å": {"N": [2.14, 2.15, 2.21, 2.29, 2.43]}, "the_cell's_moment_μB": 1, "moment_on_the_guest_μB": 0.88, "highest_filled_orbital": {"percent_on_the_guest": 45}, "lowest_empty_orbital": {"eV": 2.83, "percent_on_the_guest": 2}}, "0": {"nearest_atoms_Å": {"N": [2.14, 2.15, 2.17, 2.27]}, "largest_move_of_a_host_atom_Å": 0.32, "the_cell's_moment_μB": 0, "highest_filled_orbital": {"eV": 0.77, "percent_on_the_guest": 59}, "lowest_empty_orbital": {"eV": 2.83, "percent_on_the_guest": 2}}}}}, "structure": {"host": {"relaxed_in": "r²SCAN", "relaxed_by": "our DFT code", "cell": {"a": 3.872, "b": 10.262, "c": 10.298}, "sites": [["Ta", "4c", 0, 0.1966, 0.25], ["Ta", "8f", 0, 0.1334, 0.56], ["N", "4c", 0, 0.763, 0.25], ["N", "8f", 0, 0.047, 0.1187], ["N", "8f", 0, 0.3079, 0.0741]], "starting_structure": "a measured one from the Crystallography Open Database"}, "defect_in_r²SCAN": {"supercell_vectors_Å": [[0.0, -10.262, 0.0], [0.0, 0.0, 10.298], [-9.681, -5.131, 0.0]], "the_16_nearest_atoms_from_the_guest_by_charge_Å": {"+7": [["N", -1.67, -0.37, -0.31], ["N", 0.09, 0.83, 1.68], ["N", 0.47, 1.77, -0.75], ["N", 1.98, -0.37, -0.57], ["N", 0.16, -1.73, 1.17], ["N", 0.08, -1.28, -2.12], ["Ta", 0.13, 2.77, 1.16], ["Ta", 2.06, 1.11, -2.02], ["Ta", 0.15, -0.69, 3.14], ["Ta", -1.77, -2.51, 1.23], ["Ta", -1.81, -1.92, -2.13], ["Ta", 2.04, -2.5, 1.21], ["Ta", 1.99, -1.98, -2.07], ["N", -1.78, -3.27, -0.63], ["N", 0.39, 1.77, -3.32], ["Ta", -3.81, -0.05, -0.1]], "+6": [["N", -1.65, -0.33, -0.34], ["N", 0.14, 0.85, 1.72], ["N", 0.55, 1.85, -0.7], ["N", 2.0, -0.37, -0.55], ["N", 0.17, -1.72, 1.21], ["N", 0.1, -1.33, -2.16], ["Ta", 0.15, 2.75, 1.14], ["Ta", 2.05, 1.13, -1.97], ["Ta", 0.17, -0.66, 3.14], ["Ta", -1.75, -2.49, 1.25], ["Ta", -1.79, -1.91, -2.13], ["Ta", 2.05, -2.48, 1.22], ["Ta", 2.0, -1.96, -2.07], ["N", -1.79, -3.24, -0.61], ["N", 0.39, 1.79, -3.3], ["Ta", -3.8, -0.03, -0.09]], "+4": [["N", -1.61, 0.61, 1.26], ["N", -1.61, 0.61, -1.27], ["N", 1.63, 0.61, 1.26], ["N", 1.62, 0.61, -1.28], ["N", 0.01, -1.57, -1.54], ["N", 0.0, -1.58, 1.54], ["Ta", 1.92, 2.26, -0.01], ["Ta", -1.93, 2.27, -0.01], ["Ta", -1.98, -1.26, 1.94], ["Ta", -1.98, -1.26, -1.96], ["Ta", 1.99, -1.26, 1.95], ["Ta", 1.99, -1.26, -1.96], ["N", 0.0, 3.07, -0.01], ["Ta", -0.01, -3.08, -0.01], ["N", 1.97, -2.43, 0.0], ["N", -1.96, -2.44, 0.0]], "+2": [["N", -1.2, -1.71, 0.0], ["N", -1.08, 1.18, 1.35], ["N", -1.1, 1.18, -1.34], ["N", 0.68, -1.2, -1.71], ["N", 0.68, -1.2, 1.71], ["Ta", -1.32, -0.74, -2.09], ["Ta", -1.32, -0.74, 2.09], ["Ta", 0.78, -2.54, 0.0], ["Ta", -1.25, 2.79, 0.0], ["N", 2.58, 1.18, -1.34], ["N", 2.6, 1.18, 1.34], ["N", 2.66, -1.83, 0.0], ["Ta", 2.65, -0.67, -1.95], ["Ta", 2.65, -0.67, 1.96], ["N", 0.7, 3.42, 0.0], ["Ta", 2.64, 2.72, 0.0]], "+1": [["N", 2.15, -0.06, -0.02], ["N", -2.15, -0.06, -0.01], ["N", 0.0, -2.16, -0.42], ["N", 0.0, 1.94, 1.22], ["N", 0.0, 1.42, -1.95], ["Ta", 1.99, 1.49, 1.34], ["Ta", -2.0, 1.5, 1.35], ["Ta", -1.98, -1.93, -0.66], ["Ta", 1.99, -1.94, -0.66], ["Ta", -1.96, 0.83, -1.91], ["Ta", 1.96, 0.83, -1.92], ["Ta", 0.0, 3.21, -0.63], ["N", -1.94, -0.06, 2.67], ["N", -1.94, 2.64, -0.48], ["N", 1.94, 2.64, -0.49], ["N", 1.96, -0.06, 2.67]], "0": [["N", -2.15, -0.03, -0.13], ["N", 2.15, -0.04, -0.13], ["N", 0.0, 2.09, -0.56], ["N", 0.01, -1.99, 1.07], ["Ta", 1.98, 1.82, -0.79], ["Ta", -1.98, 1.83, -0.8], ["Ta", -1.98, -1.59, 1.21], ["Ta", 2.0, -1.6, 1.22], ["N", 0.01, -1.72, -2.25], ["Ta", -1.85, -0.94, -1.98], ["Ta", 1.87, -0.93, -1.98], ["N", -1.97, -0.05, 2.55], ["N", 1.98, -0.05, 2.55], ["N", -1.94, 0.9, -2.64], ["N", 1.95, 0.9, -2.64], ["N", -1.92, -2.76, -0.61]]}}}, "notes": {"on all the methods": ["Charges from +7 to −2 were calculated, in a supercell of 80 atoms whose images lie 10.3 Å apart. There, at one mean-value k-point, away from Γ, VASP relaxed 182 defect structures with PBEsol, and then, with r²SCAN, the best at each charge that the defect held. A relaxation stops, often at its first step in the second functional, once it is predicted to gain under 4 meV more in the first or 8 meV in the second (16 after its first step), and that gain is counted. One that runs out of steps may have up to 50 meV left. The size correction (after Kumagai and Oba) uses a static permittivity of 34 to 57 by axis. Of the structures in PBEsol, 108 began from random places, at charges of +6, +5, +4, +3, +2, +1, 0, −1 and −2, and nine of these came to no usable end. Where PBEsol left other forms near the best there, the lowest few were relaxed in r²SCAN too. Last, 14 in PBEsol began from the best structure of a nearby charge. That stage, with its finds carried to nearby charges, lowered the first supercell's own state by 0.25 eV at 0 and 0.10 eV at −2. After all that, two more structures were supplied, since other runs of ours suggested a lower state or a further stable charge. At +7 and +6 there were two that we had reached by relaxations, at this charge or others, from a starting structure with the guest in a host atom's place and that atom beside it. Each was relaxed in r²SCAN in the first supercell and, if it was sound there, in the larger one, which decides. That lowered r²SCAN's own state by 0.54 eV at +6. At +7 it gave the only state that the defect holds by itself in r²SCAN. This study's search in PBEsol hadn't reached +7. Each form that we had reached so was also tried in PBEsol at any nearby charge where it seemed promising, and only the best were supplied.", "But for what was supplied, only its likeliest places and some random ones were calculated, so a lower one may have been missed.", "A guest that takes a host atom's site, and leaves that atom between the others, can count as this defect too, but the search often misses such forms. The values aren't compared with those of the two as separate defects, which may cost less.", "Only the nearest neighbours are listed, so longer bonds may be left out.", "Every value leaves out spin–orbit coupling, which in r²SCAN hardly changes the host's gap.", "The host was relaxed with its symmetry kept. On a coarser k-mesh that both codes took, VASP's gap with the supercell's PAW files differs from our DFT code's in HSE06 by −0.074 eV (−3.2%), and in DD-RSH-CAM by −0.147 eV (−6.4%). The conduction-band bottom is set by our DFT code's gap, so depths below it from VASP's cells would change by as much against VASP's own.", "DD-RSH-CAM's share of exact exchange comes from the electronic permittivity in r²SCAN, and wasn't made self-consistent. Fitted to the screening in the random-phase approximation on r²SCAN's bands, its inverse range is 1.43 Å⁻¹.", "The search can still miss a lower structure. In 91 settled defects of a random sample, twelve further random starting structures at each charge that they held lowered the least energy at some Fermi level by over 0.1 eV in 11, in r²SCAN's first supercell. The median of those falls was 0.4 eV (17% of the gap), and the largest 1.9 eV. Counting unstable charges too, 27 of 424 states fell by over 0.1 eV. This record's values include no such further random structures.", "At a charge of 0 and −2, the stage with random starts replaced the search's earlier state, for a gain of under 0.5 eV. That earlier state didn't go on to any larger supercell or hybrid, where it could be the lower. ", "To scale any error here, 0.1 eV is 4.4% of this crystal's gap in HSE06. The tests and other runs of ours that the methods' notes cite mostly used earlier builds of the programs."], "on r²SCAN": ["Aligned by the mean electrostatic potential, HSE06's valence-band top lies 0.42 eV below r²SCAN's, and its conduction-band bottom 0.26 eV above r²SCAN's, whose gap is 1.58 eV with the supercell's settings. Unless it is said below, a deep level stays put while those edges move, so its depth changes by that edge's shift.", "With r²SCAN, VASP also relaxed the states that are stable or nearly so in a larger supercell, of 160 atoms whose images lie 12.9 Å apart, and corrected them likewise. That changed their energies by +0.11 eV at +7, +0.13 eV at +6, −0.04 eV at +5, −0.04 eV at +4, −0.01 eV at +3, −0.03 eV at +2, −0.13 eV at +1, −0.03 eV at 0 and +0.01 eV at −1. The results include those changes, while the structures and the relaxation that follows a capture are the first cell's. Any other charge takes the change of the nearest one that was repeated. Counting from the valence-band top, the first cell alone gave (+7/+6) at 0.08 eV; (+6/+4) at 0.50 eV; (+4/+2) at 0.64 eV; (+2/+1) at 1.37 eV; (+1/0) at 1.76 eV. A still larger cell might move (+2/+1) by up to as much again, either way.", "The level (+6/+4) takes more than one electron at once (negative U), and there the charge +5 lies 0.14 eV higher. The level (+4/+2) takes more than one electron at once, but there the charge +3 lies 0.04 eV higher, so near that a negative U isn't shown. No negative state was found to be stable in the gap (though the crossing (0/−1) lies only 0.21 eV inside the conduction band).", "At a charge of +2, it has 5 N at 2.09 to 2.20 Å. At a charge of +1, with one unpaired electron and 78% of the atoms' spin on one Ru, it has 5 N at 2.15 to 2.41 Å. At a charge of +4, it has 6 N at 2.13 to 2.21 Å. At a charge of 0, it has 4 N at 2.15 to 2.26 Å. At a charge of +6, it has 3 N at 1.72 to 2.05 Å, and one Ta atom has moved 2.9 Å away from it.", "At a charge of −2 it or the atoms near it can rearrange, but the best such structure that was found misses being stable by 0.40 eV where it comes nearest: it has 3 N at 2.13 to 2.17 Å.", "At a charge of +1 the defect can capture a hole from the valence-band top, which frees 1.27 eV. The atoms then rearrange, by 19.8 amu^½ Å in mass-weighted distance, and give 0.75 eV to phonons, so the emission peaks at 0.52 eV. Of that relaxation, 0.18 eV is the correction for the cell's size, mostly for the ions' polarisation beyond it. The motion and its forces are only those within the cell. An atom moves by 1.5 Å or more, even to the nearest copy of the final structure. Any error in HSE06's gap passes into these energies. So this capture's relaxation probably includes a step from one well to another, which one pair of parabolas doesn't describe, and no phonon energy, Huang–Rhys factor, barrier or width is given. The two charges' structures weren't found in matching places and orientations, and copies that are alike in the crystal can differ in energy in this supercell at its one k-point. So the final state was relaxed again from its copy nearest the initial structure, and ended 0.08 eV higher. The relaxation above is to the state as first found, and is unsure by at least that difference, which is 10% of it. This isn't the light of a transition within Ru's own d or f shells, which wasn't calculated. In our tests of an earlier version of this method in GaN, emission peaks were 0.15 to 0.9 eV too low, or 4 to 26% of its gap.", "Where Ru has a partly filled d or f shell, its levels are less sure, since r²SCAN misplaces such a shell. That near the valence-band top, and at so high a charge, (+7/+6) may not lie in the gap at all, given the error of the correction for the cell's size. At a charge of +7 the correction for the cell's size is 2.7 eV. It takes the charge as a point, and hasn't been tested here at so high a charge, so what rests on that state is less sure than usual. The study stops at a charge of +7, though the defect may have more electrons to lose. So a level may be missing, and the formation energy too high where the Fermi level is low.", "With the Fermi level less than 0.64 eV above the valence-band top its energy is below zero, so it would form until it had pushed the Fermi level back.", "The size correction reaches 2.7 eV in the first supercell, so the energy at a charge of +7, +6 and +5 is less sure. The level (+7/+6) lies inside r²SCAN's own valence band, and would leave the gap if it moved with that edge to HSE06's. The level (+6/+4) lies inside r²SCAN's own valence band, and would leave the gap if it moved with that edge to HSE06's. Its structure at a charge of +7 isn't described here, and may differ by bonds that are broken or made.", "The chemical potentials rest on energies at 0 K in r²SCAN, by our DFT code, of the elements, the host and any competing phases, each relaxed within its symmetry and searched for lower magnetic states in small cells. Those phases were picked from lists of known and predicted crystals by earlier calculations and learned potentials' estimates, so one may have been missed. Unmeasured cells that seem to be only the host with a little of the guest weren't counted.", "At a charge of +7 and +6 it has in effect taken one Ta's site in the first supercell, so the atom without a site is the host's."], "on HSE06": ["Our DFT code then relaxed the perfect cell and 14 of the defect's structures in HSE06, on the same lattice. The perfect cell's atoms moved by up to 0.01 Å, which gained 0.03 eV, and the defect's structures were given the same moves beforehand. The valence-band top and the gap of 2.27 eV are HSE06's by our DFT code for the crystal's own cell, whose atoms were relaxed likewise, but on a k-mesh and with its symmetry kept. That hardly changed the gap.", "At each structure's end our DFT code searched for a lower electronic state, with the net spin free. The atoms were held in that search, so it can miss a state that is lower only once they have moved. For the states that count it found none more than 0.03 eV lower.", "Last, this hybrid relaxed the defect straight from each supplied structure. At +7 and +6 that gave the state that counts, whose gain on relaxing is from there.", "With r²SCAN, VASP also relaxed the states that are stable or nearly so in a larger supercell, of 160 atoms whose images lie 12.9 Å apart, and corrected them likewise. That changed their energies by +0.11 eV at +7, +0.13 eV at +6, −0.04 eV at +5, −0.04 eV at +4, −0.01 eV at +3, −0.03 eV at +2, −0.13 eV at +1, −0.03 eV at 0 and +0.01 eV at −1. HSE06 wasn't run in that cell, and its energies at those charges are given the same changes. A still larger cell might move a level by up to as much again, either way. Any other charge takes the change of the nearest one that was repeated.", "As the Fermi level rises through the gap, the defect's charge goes from +6 to +4, then +2, then +1, then 0. (+6/+4) lies 0.42 eV above the valence-band top and 1.85 eV below the conduction-band bottom. It takes more than one electron at once (negative U), and there the charge +5 lies 0.27 eV higher. (+4/+2) lies 0.51 eV above the valence-band top and 1.76 eV below the conduction-band bottom. It takes more than one electron at once, but there the charge +3 lies 0.04 eV higher, so near that a negative U isn't shown. (+2/+1) lies 1.30 eV above the valence-band top and 0.97 eV below the conduction-band bottom. (+1/0) lies 2.02 eV above the valence-band top and 0.25 eV below the conduction-band bottom. No negative state was found to be stable in the gap (though the crossing (0/−1) lies only 0.24 eV inside the conduction band).", "Counting from the valence-band top, the study from r²SCAN's energies, in the same gap, has (+7/+6) at 0.09 eV; (+6/+4) at 0.42 eV; (+4/+2) at 0.65 eV; (+2/+1) at 1.27 eV; (+1/0) at 1.86 eV.", "At a charge of +2, it has 5 N at 2.07 to 2.19 Å. At a charge of +1, with one unpaired electron and 79% of the atoms' spin on one Ru, it has 5 N at 2.15 to 2.43 Å. At a charge of +4, it has 6 N at 2.13 to 2.19 Å. At a charge of 0, it has 4 N at 2.14 to 2.27 Å. At a charge of +6, it has 2 N at 1.68 to 1.89 Å, and one Ta atom has moved 2.9 Å away from it.", "At a charge of −2 it can rearrange, but the best such structure that was found misses being stable by 0.61 eV where it comes nearest: it has 3 N at 2.12 to 2.16 Å.", "The defect's own relaxation in HSE06 gained 0.09 eV at +7, 0.07 eV at +6, 0.04 eV at +5, 0.03 eV at +4, 0.01 eV at +3, 0.01 eV at +2, 0.01 eV at +1, 0.01 eV at 0, 0.02 eV at −1 and 0.02 eV at −2.", "At a charge of +1 the defect can capture a hole from the valence-band top, which frees 1.30 eV. The atoms then rearrange, by 19.9 amu^½ Å in mass-weighted distance, and give 0.95 eV to phonons, so the emission peaks at 0.35 eV. Of that relaxation, 0.19 eV is the correction for the cell's size, mostly for the ions' polarisation beyond it. The motion and its forces are only those within the cell. An atom moves by 1.5 Å or more, even to the nearest copy of the final structure. Any error in HSE06's gap passes into these energies. So this capture's relaxation probably includes a step from one well to another, which one pair of parabolas doesn't describe, and no phonon energy, Huang–Rhys factor, barrier or width is given. This isn't the light of a transition within Ru's own d or f shells, which wasn't calculated. By these energies so much of what the capture frees goes to phonons that it would hardly give light, so its peak is only for information. This hybrid's light, as it's calculated here, wasn't checked against measurement.", "Where Ru has a partly filled d or f shell, its levels are less sure, since its starting structures and spins come mostly from semilocal functionals, and a hybrid too can misplace such a shell. At a charge of +6 the correction for the cell's size is 0.7 eV. It takes the charge as a point, and hasn't been tested here at so high a charge, so what rests on that state is less sure than usual.", "The search was cut short on the side of more positive charges, so one that isn't counted may be stable near the valence band.", "At a charge of +6 it has in effect taken one Ta's site in the first supercell, so the atom without a site is the host's."], "on DD-RSH-CAM": ["Our DFT code then relaxed the perfect cell and 14 of the defect's structures in DD-RSH-CAM, on the same lattice. The perfect cell's atoms moved by up to 0.01 Å, which gained 0.04 eV, and the defect's structures were given the same moves beforehand. The valence-band top and the gap of 2.31 eV are DD-RSH-CAM's by our DFT code for the crystal's own cell, whose atoms were relaxed likewise, but on a k-mesh and with its symmetry kept. That widened the gap by 0.01 eV. DD-RSH-CAM's share of exact exchange falls from 100% at short range to 11% at long range, which is the inverse of the crystal's electronic permittivity, and is half way between at 0.3 Å. Where a band edge is made of d levels whose shell isn't full, DD-RSH-CAM's gap can be far too wide: by 1 to 3 eV in the monoxides from MnO to NiO (Liu et al., 2020, J. Phys.: Condens. Matter 32, 015502). In our tests it is 0.7 eV too wide in TiO₂, whose shell is empty, and in LiCoO₂, whose cobalt has no moment, it is 6.5 eV where HSE06 gives 4.2.", "At each structure's end our DFT code searched for a lower electronic state, with the net spin free. The atoms were held in that search, so it can miss a state that is lower only once they have moved. For the states that count it found none more than 0.03 eV lower.", "Last, this hybrid relaxed the defect straight from each supplied structure. At +7 and +6 that gave the state that counts, whose gain on relaxing is from there.", "With r²SCAN, VASP also relaxed the states that are stable or nearly so in a larger supercell, of 160 atoms whose images lie 12.9 Å apart, and corrected them likewise. That changed their energies by +0.11 eV at +7, +0.13 eV at +6, −0.04 eV at +5, −0.04 eV at +4, −0.01 eV at +3, −0.03 eV at +2, −0.13 eV at +1, −0.03 eV at 0 and +0.01 eV at −1. DD-RSH-CAM wasn't run in that cell, and its energies at those charges are given the same changes. A still larger cell might move a level by up to as much again, either way. Any other charge takes the change of the nearest one that was repeated.", "As the Fermi level rises through the gap, the defect's charge goes from +6 to +4, then +2, then +1, then 0. (+6/+4) lies 0.40 eV above the valence-band top and 1.91 eV below the conduction-band bottom. It takes more than one electron at once (negative U), and there the charge +5 lies 0.24 eV higher. (+4/+2) lies 0.52 eV above the valence-band top and 1.79 eV below the conduction-band bottom. It takes more than one electron at once, but there the charge +3 lies 0.01 eV higher, so near that a negative U isn't shown. (+2/+1) lies 1.30 eV above the valence-band top and 1.01 eV below the conduction-band bottom. (+1/0) lies 2.14 eV above the valence-band top and 0.17 eV below the conduction-band bottom. No negative state was found to be stable in the gap (though the crossing (0/−1) lies only 0.20 eV inside the conduction band).", "Counting from the valence-band top, the study from r²SCAN's energies, in HSE06's gap of 2.3 eV, has (+7/+6) at 0.09 eV; (+6/+4) at 0.42 eV; (+4/+2) at 0.65 eV; (+2/+1) at 1.27 eV; (+1/0) at 1.86 eV. That puts (+7/+6) 2.18 eV, (+6/+4) 1.86 eV, (+4/+2) 1.62 eV, (+2/+1) 1.00 eV and (+1/0) 0.41 eV below HSE06's conduction-band bottom.", "At a charge of +2, it has 5 N at 2.07 to 2.19 Å. At a charge of +1, with one unpaired electron and 78% of the atoms' spin on one Ru, it has 5 N at 2.14 to 2.43 Å. At a charge of +4, it has 6 N at 2.13 to 2.19 Å. At a charge of 0, it has 4 N at 2.14 to 2.27 Å. At a charge of +6, it has 2 N at 1.67 to 1.89 Å, and one Ta atom has moved 2.9 Å away from it.", "At a charge of −2 it can rearrange, but the best such structure that was found misses being stable by 0.60 eV where it comes nearest: it has 3 N at 2.11 to 2.16 Å.", "The defect's own relaxation in DD-RSH-CAM gained 0.11 eV at +7, 0.09 eV at +6, 0.04 eV at +5, 0.03 eV at +4, 0.01 eV at +3, 0.01 eV at +2, 0.01 eV at +1, 0.01 eV at 0, 0.02 eV at −1 and 0.02 eV at −2.", "At a charge of +1 the defect can capture a hole from the valence-band top, which frees 1.30 eV. The atoms then rearrange, by 19.8 amu^½ Å in mass-weighted distance, and give 0.94 eV to phonons, so the emission peaks at 0.37 eV. Of that relaxation, 0.19 eV is the correction for the cell's size, mostly for the ions' polarisation beyond it. The motion and its forces are only those within the cell. An atom moves by 1.5 Å or more, even to the nearest copy of the final structure. Any error in DD-RSH-CAM's gap passes into these energies. So this capture's relaxation probably includes a step from one well to another, which one pair of parabolas doesn't describe, and no phonon energy, Huang–Rhys factor, barrier or width is given. This isn't the light of a transition within Ru's own d or f shells, which wasn't calculated. By these energies so much of what the capture frees goes to phonons that it would hardly give light, so its peak is only for information. This hybrid's light, as it's calculated here, wasn't checked against measurement.", "Where Ru has a partly filled d or f shell, its levels are less sure, since its starting structures and spins come mostly from semilocal functionals, and a hybrid too can misplace such a shell. At a charge of +6 the correction for the cell's size is 0.7 eV. It takes the charge as a point, and hasn't been tested here at so high a charge, so what rests on that state is less sure than usual.", "The search was cut short on the side of more positive charges, so one that isn't counted may be stable near the valence band.", "At a charge of +6 it has in effect taken one Ta's site in the first supercell, so the atom without a site is the host's."]}, "run_times": ["HSE06 single point, with a search for lower states, in our DFT code, 2 runs (80 to 81 atoms): 618 to 853 s each on 8 vCPUs (AMD EPYC, Intel Xeon).", "HSE06 relaxation, with a search for lower states, in our DFT code, 14 runs (80 to 81 atoms): 414 to 6,093 s each on 8 vCPUs (AMD EPYC, Intel Xeon).", "HSE06 band edges of the host in our DFT code (16 atoms): 33 s on 16 vCPUs (AMD EPYC).", "HSE06 relaxation of the host's own cell in our DFT code (16 atoms): 104 s on 8 vCPUs (AMD EPYC).", "HSE06 band edges of the host in our DFT code (16 atoms): 78 s on 8 vCPUs (AMD EPYC).", "DD-RSH-CAM single point, with a search for lower states, in our DFT code, 2 runs (80 to 81 atoms): 937 to 1,068 s each on 8 vCPUs (AMD EPYC, Intel Xeon).", "DD-RSH-CAM relaxation, with a search for lower states, in our DFT code, 14 runs (80 to 81 atoms): 778 to 8,226 s each on 8 vCPUs (AMD EPYC, Intel Xeon).", "DD-RSH-CAM band edges of the host in our DFT code (16 atoms): 43 s on 16 vCPUs (AMD EPYC).", "DD-RSH-CAM relaxation of the host's own cell in our DFT code (16 atoms): 138 s on 8 vCPUs (AMD EPYC).", "DD-RSH-CAM band edges of the host in our DFT code (16 atoms): 245 s on 8 vCPUs (Intel Xeon).", "HSE06 relaxation, with a search for lower states, in our DFT code, 2 runs (81 atoms): 31 to 46 s each on one H100.", "DD-RSH-CAM relaxation, with a search for lower states, in our DFT code, 2 runs (81 atoms): 57 to 59 s each on one H100.", "HSE06 single point of a reference in our DFT code (2 atoms): 31 s on 8 vCPUs (AMD EPYC).", "r²SCAN single point, with a search for lower states, in our DFT code, 7 runs (80 to 81 atoms): 58 to 612 s each on 8 vCPUs (AMD EPYC, AMD EPYC 9755, Intel Xeon).", "r²SCAN single point of a reference in our DFT code (2 atoms): 7 s on 8 vCPUs (AMD EPYC).", "G₀W₀ of the host in our DFT code (16 atoms): 69 s on 16 vCPUs (Intel Xeon).", "G₀W₀ of a doped supercell in our DFT code, 4 runs (81 atoms): 119 to 207 s each on 16 vCPUs (Intel Xeon)."]}